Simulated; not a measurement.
{"series": "Permittivity and gap: rutile TiO₂ with 2 Al for Ti and 1 O vacancy in 16 formula units, in the lowest arrangement found, as a (101) film clamped to the lattice of an electrode", "what_changes": "the electrode", "about": "These values are gathered from the members' own records, and the series may have further members that aren't given here. A pair of members is compared in the methods that have both. The methods disagree on it if two put it in opposite orders, each by more than any stated margin, and it's otherwise too close to tell if one is within that margin. Signs are counted likewise. A percentage is null where the mean size is within the margin. Agreement between methods doesn't show that they're right.", "quantities": [{"quantity": "1000 over the static permittivity normal to the film", "methods_and_checks": ["DFT in VASP at 0 K, in small ordered cells, from structures that the learned potential PET-MAD proposed. Each functional has its own relaxations. A ferroelectric cell's permittivity is that of one frozen domain. So a dopant or strain that makes it more polar can lower it here, and yet raise it at room temperature, by bringing the Curie point nearer. No such permittivity has a check against measurements. Of the checks against measurements that bear on such cells, r²SCAN+rVV10 passed 1 and missed 4, as the members' records say. It missed the check of changes with doping and alloying. A doped cell is one arrangement in one shape of cell, either of which can decide the sign of a change. Undoped rutile TiO₂ is much too soft here. Its permittivity in r²SCAN+rVV10 is about 270 along a and 440 along c, against a measured 90 and 167 at room temperature, and 115 and 251 at 4 K (Samara and Peercy). So it probably turns polar too readily with strain or dopants. In PBEsol even the stress-free crystal distorts, by its vibration at (½, ½, ¼), which the real one doesn't."], "members": [{"member": "IrO₂", "note": "By formal charges, its ions' shifts give a polarisation in µC/cm² of 7.8 in r²SCAN+rVV10, 8.9 in PBEsol and 7.9 in the LDA. Its own record lists a doubt.", "PBEsol": 2.3, "LDA": 3.7}, {"member": "MoO₂", "note": "Its own record lists a doubt."}, {"member": "RuO₂", "note": "By formal charges, its ions' shifts give a polarisation in µC/cm² of 7.7 in r²SCAN+rVV10, 8.1 in PBEsol and 7.8 in the LDA. Its own record lists a doubt.", "PBEsol": 1.6, "LDA": 4.3}, {"member": "SnO₂", "note": "Its own record lists a doubt."}]}, {"quantity": "1000 over the mean static permittivity", "methods_and_checks": ["DFT in VASP at 0 K, in small ordered cells, from structures that the learned potential PET-MAD proposed. Each functional has its own relaxations. A ferroelectric cell's permittivity is that of one frozen domain. So a dopant or strain that makes it more polar can lower it here, and yet raise it at room temperature, by bringing the Curie point nearer. No such permittivity has a check against measurements. Of the checks against measurements that bear on such cells, r²SCAN+rVV10 passed 1 and missed 4, as the members' records say. It missed the check of changes with doping and alloying. A doped cell is one arrangement in one shape of cell, either of which can decide the sign of a change. Undoped rutile TiO₂ is much too soft here. Its permittivity in r²SCAN+rVV10 is about 270 along a and 440 along c, against a measured 90 and 167 at room temperature, and 115 and 251 at 4 K (Samara and Peercy). So it probably turns polar too readily with strain or dopants. In PBEsol even the stress-free crystal distorts, by its vibration at (½, ½, ¼), which the real one doesn't."], "members": [{"member": "IrO₂", "note": "By formal charges, its ions' shifts give a polarisation in µC/cm² of 7.8 in r²SCAN+rVV10, 8.9 in PBEsol and 7.9 in the LDA. Its own record lists a doubt.", "PBEsol": 3.9, "LDA": 6.0}, {"member": "MoO₂", "note": "Its own record lists a doubt."}, {"member": "RuO₂", "note": "By formal charges, its ions' shifts give a polarisation in µC/cm² of 7.7 in r²SCAN+rVV10, 8.1 in PBEsol and 7.8 in the LDA. Its own record lists a doubt.", "PBEsol": 3.1, "LDA": 7.2}, {"member": "SnO₂", "note": "Its own record lists a doubt."}]}, {"quantity": "the permittivity between fields of ±1 MV/cm normal to the film", "methods_and_checks": ["DFT in VASP at 0 K, in small ordered cells, from structures that the learned potential PET-MAD proposed. Each functional has its own relaxations. Of the checks against measurements that bear on such cells, r²SCAN+rVV10 passed none and missed 1, as the members' records say. A doped cell is one arrangement in one shape of cell, either of which can decide the sign of a change."], "members": [{"member": "IrO₂", "note": "The field switches it in PBEsol. Its own record lists a doubt.", "PBEsol": 227.0, "LDA": 167.0}, {"member": "MoO₂", "note": "The field switches it in every functional. Its own record lists a doubt."}, {"member": "RuO₂", "note": "The field switches it in PBEsol. Its own record lists a doubt.", "PBEsol": 223.0, "LDA": 162.0}, {"member": "SnO₂", "note": "Its own record lists a doubt."}]}, {"quantity": "the gap, in eV", "methods_and_checks": ["DFT in VASP at 0 K, in small ordered cells, from structures that the learned potential PET-MAD proposed. Each functional has its own relaxations, but for the hybrids and any G₀W₀, which are on the r²SCAN+rVV10 structures. Of the checks against measurements that bear on such cells, HSE06 passed 1 and missed none, as the members' records say. A doped cell is one arrangement in one shape of cell, either of which can decide the sign of a change."], "members": [{"member": "IrO₂", "note": "Its own record lists a doubt.", "PBEsol": 2.01, "LDA": 1.98, "HSE06": 3.55, "dielectric-dependent hybrid": 3.34}, {"member": "MoO₂", "note": "Its own record lists a doubt.", "PBEsol": 2.19, "LDA": 2.13, "HSE06": 3.72, "dielectric-dependent hybrid": 3.64}, {"member": "RuO₂", "note": "Its own record lists a doubt.", "PBEsol": 2.0, "LDA": 1.98, "HSE06": 3.55, "dielectric-dependent hybrid": 3.34}, {"member": "SnO₂", "note": "Its own record lists a doubt.", "PBEsol": 2.27, "LDA": 2.13, "HSE06": 3.71, "dielectric-dependent hybrid": 3.63}], "agreement": {"margin": 0.02, "all methods": {"on_each_member's_sign": {"agree": 4, "disagree": 0}, "on_each_pair's_order": {"agree": 4, "disagree": 0, "too_close_to_tell": 2}}}}]}